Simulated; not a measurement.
{"formula": "SnSe3", "space_group": "P2_1/m", "property": "band gap", "method": {"name": "HSE06, without phonons or spin–orbit coupling, but for the values that name the coupling", "program": "dft", "known_error": "In our tests HSE06 closed several narrow gaps, of up to 0.3 eV, and an optical one of 0.75 eV. A zero can also be false where the real crystal has a lower symmetry."}, "notes": ["The calculation keeps the crystal's symmetry, so it could miss a gap that needs orbitals or charges to order, or atoms to pair."], "structure": {"cell": {"a": 5.82, "b": 4.111, "c": 9.553, "beta": 107.5}, "sites": [["Sn", "2e", 0.2105, 0.25, 0.402], ["Se", "2e", 0.689, 0.25, 0.3891], ["Se", "2e", 0.7128, 0.25, 0.95], ["Se", "2e", 0.9953, 0.25, 0.8378]], "relaxed_in": "r²SCAN+rVV10", "starting_structure": "a calculated one from the Alexandria database"}, "values": {"band_gap_eV": 0.0, "band_gap_with_spin_orbit_eV": 0.0}, "ground_state": {"method": "r²SCAN+rVV10", "program": "dft", "energy_above_hull_meV_per_atom": 153, "band_gap_eV": 0.0, "band_gap_with_spin_orbit_eV": 0.0, "magnetic_order": "none"}, "notes_on_the_results": {"notes": ["The valence and conduction bands overlap, by at least 0.33 eV.", "When HSE06 is made self-consistent with spin–orbit coupling, any gap is still under 0.05 eV."]}, "run_times": {"this_property": ["HSE06 single point with band energies (8 atoms, 80 k-points, bands at 11 k-points): 2.5 min on 16 vCPUs (AMD EPYC).", "HSE06+SOC single point with band energies (8 atoms, 80 k-points, bands at 3 k-points): 9.7 min on 32 vCPUs (AMD EPYC).", "Together these used 5.9 vCPU-hours."]}}